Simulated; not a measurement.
{"formula": "AlTi2Te4", "space_group": "C2/m", "property": "magnetic ground state among collinear orders", "method": {"name": "r²SCAN", "program": "dft", "known_error": "On metals with no moment on V to Ni or in an f shell in our tests, it told rightly whether a magnet has a net moment or is an antiferromagnet in 4 of 7, gave moments to 7 of 18 that have no magnetic order, and made weak magnets' moments several times too large. Its competing phases and elements may have used any of our builds. Put on one zero, their energies agreed within 0.13 meV per atom in nine of ten, but about one magnetic run in fifty ended in another state."}, "notes": ["The moments are spins alone, and a site's is that within a sphere whose radius is about 0.4 of its atom's shortest bond.", "A label such as Te1 counts that element's sites, in the structure's order.", "The values with spin–orbit coupling rest on a further run, with no atom moved and the spins started along c. All the others leave it out.", "The polarisation is averaged over about 0.1 eV.", "r²SCAN can give a metal moments that are too large, or that the real one lacks, and can choose the wrong order."], "caution": "Some of these results are doubtful; see the notes after them.", "structure": {"cell": {"a": 14.711, "b": 3.952, "c": 7.019, "beta": 119.1}, "sites": [["Al", "2a", 0, 0, 0], ["Ti", "4i", 0.2542, 0, 0.2049], ["Te", "4i", 0.1079, 0, 0.7685], ["Te", "4i", 0.365, 0, 0.7016]], "relaxed_in": "r²SCAN", "starting_structure": "a calculated one from the Alexandria database"}, "values": {"magnetic_order": "ferromagnetic", "kind_of_order_is_decided_in_this_method": true, "net_moment_μB_per_formula_unit": 2.8, "magnetisation_T": 0.18, "site_moments_μB": {"Ti": 1.15, "Te1": -0.05}, "spin_polarisation_at_fermi_level_percent": 62, "with_spin_orbit": {"sizes_of_spin_moments_μB": {"Ti": 1.14}, "net_spin_moment_μB_per_formula_unit": 2.76}, "without_it_on_the_same_k_points": {"sizes_of_spin_moments_μB": {"Ti": 1.13}, "net_spin_moment_μB_per_formula_unit": 2.75}, "list_of_orders": [{"order": "parallel spins", "energy_meV_per_magnetic_atom": 0}, {"order": "spins opposed in none of the Ti–Ti pairs at 3.44 Å, none at 4.64 Å and all at 6.35 Å", "energy_meV_per_magnetic_atom": 9.3}, {"order": "spins opposed in none of the Ti–Ti pairs at 3.44 Å, all at 4.64 Å and all at 6.35 Å", "energy_meV_per_magnetic_atom": 15.2}, {"order": "spins opposed in none of the Ti–Ti pairs at 3.44 Å, all at 4.64 Å and none at 6.35 Å", "energy_meV_per_magnetic_atom": 18.3}, {"order": "spins opposed in all of the Ti–Ti pairs at 3.44 Å, all at 4.64 Å and none at 6.35 Å (0.9 μB on Ti)", "energy_meV_per_magnetic_atom": 86}]}, "ground_state": {"method": "r²SCAN", "program": "dft", "energy_above_hull_meV_per_atom": 96}, "notes_on_the_results": {"notes": ["By their coarse meshes of k-points, the list's energies can be several meV off.", "This is the lowest state found from 13 collinear starts. The list's distances and energies, per Ti, are from rougher runs with fewer k-points, on the structure relaxed from parallel spins. With the two compared states relaxed and with the full k-points, the best other state lies 8.8 meV per Ti higher. The list leaves out further states, from +49 up."]}}